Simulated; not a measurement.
{"material": "amorphous Al₀.₆Ga₀.₄O₁.₂₉N₀.₁₄ on 4H-SiC", "family": "amorphous insulators on GaN and silicon carbide", "design": {"channel": "4H-SiC", "host": "Al", "guest": "Ga", "share": 0.4, "nitrogen": 0.1}, "what": "one periodic stack of amorphous Al₀.₆Ga₀.₄O₁.₂₉N₀.₁₄ and 4H-SiC(0001), with two interfaces", "formula": "Al29Ga19C120H24N8O72Si120", "method": "Quenched from the melt with the learned potential PET-MAD, and partly relaxed in r²SCAN with the channel's inner planes held. The barriers use this stack's line-up, HSE06 edges for the channel, and dielectric-dependent PBE0 edges for the vibrating glass. The channel is two mirrored halves, whose backs are capped with hydrogen and face each other across a gap.", "check_against_measurements": {"summary": "Barriers for holes were compared with 18 photoemission values from three groups, mostly of simple oxides on GaN. A change of insulator within one group's values was 0.63 eV off, against 1.03 eV for predicting no change, but among the metal oxides alone it was hardly better than predicting no change. Barriers for electrons failed the same check (1.6 eV off, no better than no change), and oxynitrides, the interface's own dipole and the other properties are unchecked.", "properties": {"barrier for holes": {"bar": "missed, with an error in a change of 0.63 eV, where 0.5 was allowed and predicting no change gives 1.03", "least_change_taken_as_resolved": "0.65 eV"}}, "failed": {"barrier for electrons": "an error in a change of 1.63 eV, against a bar of 0.50 and 1.60 for predicting no change"}}, "known_limit": "Against 12 measured cases on GaN and SiC, ten of this method's conduction edges were within about 0.8 eV, as often high as low. MgO's was about 3 eV too low, and that of an oxide of Al and Ti 1.5 eV too high. So a change in the barrier for electrons between insulators was no better than predicting none.", "caveats": ["By our own rule, a cell is partly crystallised if its cations' strongest Bragg peak is over half a perfect crystal's. Glassy ones have 0.15 to 0.4 of it, and some lie between.", "The hybrid's gaps of these glasses can miss those of real films by about 2 eV either way. Silica's is 9.9 eV against a measured 8.9 (Afanas'ev and Stesmans, 2000), and MgO's barriers on GaN are 2.3 eV for holes and 0.1 for electrons, against a measured 1.2 and 2.8 (Supardan and colleagues, 2019)."], "against_photoemission": "This very pair wasn't compared. In the check's Al₂O₃ on 4H-SiC, the insulator's conduction edge over the channel's valence edge is 0.82 eV below one group's measured value, and the barrier for holes is 0.71 eV above one group's measured value. Nitrogen moves the valence edge, and this design may miss by another amount.", "quench_ps": 13.8, "partly_crystallised": false, "strongest_bragg_peak_of_the_cations": 0.333, "barriers_ev": {"electrons": -0.138, "holes": 2.564}, "r2scan_gap_at_one_k_point_ev": 2.334, "largest_force_left_ev_angstrom": 0.119, "structure_from_learned_potential": {"lattice_angstrom": [[9.228, 5.328, 0.0], [-9.228, 5.328, 0.0], [0.0, 0.0, 44.707]], "sites_fractional": [["Si", 0.0016, 0.4999, 0.6142], ["Si", 0.1726, 0.8338, 0.6137], ["Si", 0.0007, 0.0033, 0.6144], ["Si", 0.1676, 0.3339, 0.6141], ["Si", 0.3304, 0.6625, 0.6141], ["Si", 0.3325, 0.1637, 0.6121], ["Si", 0.4999, 0.5021, 0.6135], ["Si", 0.6721, 0.8357, 0.6123], ["Si", 0.5015, 0.0021, 0.6128], ["Si", 0.6699, 0.3305, 0.6135], ["Si", 0.8296, 0.6599, 0.6138], ["Si", 0.8343, 0.166, 0.6117], ["C", 0.1668, 0.6659, 0.5991], ["C", 0.3349, 0.9992, 0.598], ["C", 0.1668, 0.1666, 0.5991], ["C", 0.3336, 0.4994, 0.599], ["C", 0.5003, 0.8323, 0.6006], ["C", 0.5024, 0.334, 0.6004], ["C", 0.6676, 0.6664, 0.5989], ["C", 0.8359, 0.0011, 0.5983], ["C", 0.6676, 0.1655, 0.5984], ["C", 0.8343, 0.498, 0.5991], ["C", 0.0003, 0.8326, 0.6018], ["C", 0.001, 0.3337, 0.5991], ["Si", 0.1665, 0.6662, 0.557], ["Si", 0.3334, 0.9996, 0.5564], ["Si", 0.1662, 0.1667, 0.5569], ["Si", 0.333, 0.4998, 0.5569], ["Si", 0.4996, 0.8328, 0.5573], ["Si", 0.5006, 0.3337, 0.5572], ["Si", 0.6667, 0.6664, 0.5567], ["Si", 0.8342, 0.0003, 0.5564], ["Si", 0.6668, 0.1667, 0.5564], ["Si", 0.8337, 0.4997, 0.5569], ["Si", 0.0001, 0.8332, 0.5577], ["Si", 0.0004, 0.3338, 0.5569], ["C", 0.1667, 0.5, 0.5427], ["C", 0.3333, 0.8333, 0.5427], ["C", 0.1667, 1.0, 0.5427], ["C", 0.3333, 0.3333, 0.5427], ["C", 0.5, 0.6667, 0.5427], ["C", 0.5, 0.1667, 0.5427], ["C", 0.6667, 0.5, 0.5427], ["C", 0.8333, 0.8333, 0.5427], ["C", 0.6667, 1.0, 0.5427], ["C", 0.8333, 0.3333, 0.5427], ["C", 0.0, 0.6667, 0.5427], ["C", 0.0, 0.1667, 0.5427], ["Si", 0.1667, 0.5, 0.5003], ["Si", 0.3333, 0.8333, 0.5003], ["Si", 0.1667, 1.0, 0.5003], ["Si", 0.3333, 0.3333, 0.5003], ["Si", 0.5, 0.6667, 0.5003], ["Si", 0.5, 0.1667, 0.5003], ["Si", 0.6667, 0.5, 0.5003], ["Si", 0.8333, 0.8333, 0.5003], ["Si", 0.6667, 1.0, 0.5003], ["Si", 0.8333, 0.3333, 0.5003], ["Si", 0.0, 0.6667, 0.5003], ["Si", 0.0, 0.1667, 0.5003], ["C", 0.1667, 0.6667, 0.4862], ["C", 0.3333, 0.0, 0.4862], ["C", 0.1667, 0.1667, 0.4862], ["C", 0.3333, 0.5, 0.4862], ["C", 0.5, 0.8333, 0.4862], ["C", 0.5, 0.3333, 0.4862], ["C", 0.6667, 0.6667, 0.4862], ["C", 0.8333, 0.0, 0.4862], ["C", 0.6667, 0.1667, 0.4862], ["C", 0.8333, 0.5, 0.4862], ["C", 0.0, 0.8333, 0.4862], ["C", 0.0, 0.3333, 0.4862], ["Si", 0.1667, 0.6667, 0.444], ["Si", 0.3333, 0.0, 0.444], ["Si", 0.1667, 0.1667, 0.444], ["Si", 0.3333, 0.5, 0.444], ["Si", 0.5, 0.8333, 0.444], ["Si", 0.5, 0.3333, 0.444], ["Si", 0.6667, 0.6667, 0.444], ["Si", 0.8333, 0.0, 0.444], ["Si", 0.6667, 0.1667, 0.444], ["Si", 0.8333, 0.5, 0.444], ["Si", 0.0, 0.8333, 0.444], ["Si", 0.0, 0.3333, 0.444], ["C", 1.0, 0.5, 0.4301], ["C", 0.1667, 0.8333, 0.4301], ["C", 0.0, 0.0, 0.4301], ["C", 0.1667, 0.3333, 0.4301], ["C", 0.3333, 0.6667, 0.4301], ["C", 0.3333, 0.1667, 0.4301], ["C", 0.5, 0.5, 0.4301], ["C", 0.6667, 0.8333, 0.4301], ["C", 0.5, 1.0, 0.4301], ["C", 0.6667, 0.3333, 0.4301], ["C", 0.8333, 0.6667, 0.4301], ["C", 0.8333, 0.1667, 0.4301], ["Si", 1.0, 0.5, 0.3877], ["Si", 0.1667, 0.8333, 0.3877], ["Si", 0.0, 0.0, 0.3877], ["Si", 0.1667, 0.3333, 0.3877], ["Si", 0.3333, 0.6667, 0.3877], ["Si", 0.3333, 0.1667, 0.3877], ["Si", 0.5, 0.5, 0.3877], ["Si", 0.6667, 0.8333, 0.3877], ["Si", 0.5, 1.0, 0.3877], ["Si", 0.6667, 0.3333, 0.3877], ["Si", 0.8333, 0.6667, 0.3877], ["Si", 0.8333, 0.1667, 0.3877], ["C", 0.1667, 0.6667, 0.3736], ["C", 0.3333, 0.0, 0.3736], ["C", 0.1667, 0.1667, 0.3736], ["C", 0.3333, 0.5, 0.3736], ["C", 0.5, 0.8333, 0.3736], ["C", 0.5, 0.3333, 0.3736], ["C", 0.6667, 0.6667, 0.3736], ["C", 0.8333, 0.0, 0.3736], ["C", 0.6667, 0.1667, 0.3736], ["C", 0.8333, 0.5, 0.3736], ["C", 0.0, 0.8333, 0.3736], ["C", 0.0, 0.3333, 0.3736], ["H", 0.1667, 0.6667, 0.3497], ["H", 0.3333, 0.0, 0.3497], ["H", 0.1667, 0.1667, 0.3497], ["H", 0.3333, 0.5, 0.3497], ["H", 0.5, 0.8333, 0.3497], ["H", 0.5, 0.3333, 0.3497], ["H", 0.6667, 0.6667, 0.3497], ["H", 0.8333, 0.0, 0.3497], ["H", 0.6667, 0.1667, 0.3497], ["H", 0.8333, 0.5, 0.3497], ["H", 0.0, 0.8333, 0.3497], ["H", 0.0, 0.3333, 0.3497], ["Si", 0.0015, 0.5064, 0.9996], ["Si", 0.1669, 0.8357, 0.9988], ["Si", 0.9984, 0.0029, 0.9989], ["Si", 0.1658, 0.3382, 0.0004], ["Si", 0.3336, 0.6721, 0.0004], ["Si", 0.3329, 0.1732, 0.9995], ["Si", 0.5017, 0.5044, 0.0007], ["Si", 0.6637, 0.8369, 0.0016], ["Si", 0.5, 0.0054, 0.0001], ["Si", 0.6647, 0.339, 0.9979], ["Si", 0.8299, 0.6713, 0.9993], ["Si", 0.8287, 0.1687, 0.9998], ["C", 0.1675, 0.6701, 0.0142], ["C", 0.3321, 0.0044, 0.0132], ["C", 0.1651, 0.1701, 0.0138], ["C", 0.3342, 0.5049, 0.0138], ["C", 0.4982, 0.8376, 0.0146], ["C", 0.4998, 0.3377, 0.0141], ["C", 0.6656, 0.6708, 0.0146], ["C", 0.8316, 0.003, 0.0141], ["C", 0.665, 0.1726, 0.0139], ["C", 0.8325, 0.5046, 0.0129], ["C", 0.9991, 0.8354, 0.013], ["C", 0.9976, 0.3365, 0.0134], ["Si", 0.1668, 0.6673, 0.0563], ["Si", 0.333, 0.0009, 0.0558], ["Si", 0.1663, 0.1669, 0.056], ["Si", 0.3335, 0.5008, 0.0563], ["Si", 0.4995, 0.8341, 0.0566], ["Si", 0.5002, 0.3338, 0.0561], ["Si", 0.6668, 0.6672, 0.0566], ["Si", 0.8333, 0.0007, 0.0562], ["Si", 0.6664, 0.1681, 0.056], ["Si", 0.833, 0.5007, 0.0557], ["Si", 0.9999, 0.8336, 0.0557], ["Si", 0.9993, 0.3337, 0.056], ["C", 0.1667, 0.5, 0.0703], ["C", 0.3333, 0.8333, 0.0703], ["C", 0.1667, 1.0, 0.0703], ["C", 0.3333, 0.3333, 0.0703], ["C", 0.5, 0.6667, 0.0703], ["C", 0.5, 0.1667, 0.0703], ["C", 0.6667, 0.5, 0.0703], ["C", 0.8333, 0.8333, 0.0703], ["C", 0.6667, 1.0, 0.0703], ["C", 0.8333, 0.3333, 0.0703], ["C", 0.0, 0.6667, 0.0703], ["C", 0.0, 0.1667, 0.0703], ["Si", 0.1667, 0.5, 0.1126], ["Si", 0.3333, 0.8333, 0.1126], ["Si", 0.1667, 1.0, 0.1126], ["Si", 0.3333, 0.3333, 0.1126], ["Si", 0.5, 0.6667, 0.1126], ["Si", 0.5, 0.1667, 0.1126], ["Si", 0.6667, 0.5, 0.1126], ["Si", 0.8333, 0.8333, 0.1126], ["Si", 0.6667, 1.0, 0.1126], ["Si", 0.8333, 0.3333, 0.1126], ["Si", 0.0, 0.6667, 0.1126], ["Si", 0.0, 0.1667, 0.1126], ["C", 0.1667, 0.6667, 0.1267], ["C", 0.3333, 0.0, 0.1267], ["C", 0.1667, 0.1667, 0.1267], ["C", 0.3333, 0.5, 0.1267], ["C", 0.5, 0.8333, 0.1267], ["C", 0.5, 0.3333, 0.1267], ["C", 0.6667, 0.6667, 0.1267], ["C", 0.8333, 0.0, 0.1267], ["C", 0.6667, 0.1667, 0.1267], ["C", 0.8333, 0.5, 0.1267], ["C", 0.0, 0.8333, 0.1267], ["C", 0.0, 0.3333, 0.1267], ["Si", 0.1667, 0.6667, 0.169], ["Si", 0.3333, 0.0, 0.169], ["Si", 0.1667, 0.1667, 0.169], ["Si", 0.3333, 0.5, 0.169], ["Si", 0.5, 0.8333, 0.169], ["Si", 0.5, 0.3333, 0.169], ["Si", 0.6667, 0.6667, 0.169], ["Si", 0.8333, 0.0, 0.169], ["Si", 0.6667, 0.1667, 0.169], ["Si", 0.8333, 0.5, 0.169], ["Si", 0.0, 0.8333, 0.169], ["Si", 0.0, 0.3333, 0.169], ["C", 1.0, 0.5, 0.1829], ["C", 0.1667, 0.8333, 0.1829], ["C", 0.0, 0.0, 0.1829], ["C", 0.1667, 0.3333, 0.1829], ["C", 0.3333, 0.6667, 0.1829], ["C", 0.3333, 0.1667, 0.1829], ["C", 0.5, 0.5, 0.1829], ["C", 0.6667, 0.8333, 0.1829], ["C", 0.5, 1.0, 0.1829], ["C", 0.6667, 0.3333, 0.1829], ["C", 0.8333, 0.6667, 0.1829], ["C", 0.8333, 0.1667, 0.1829], ["Si", 1.0, 0.5, 0.2253], ["Si", 0.1667, 0.8333, 0.2253], ["Si", 0.0, 0.0, 0.2253], ["Si", 0.1667, 0.3333, 0.2253], ["Si", 0.3333, 0.6667, 0.2253], ["Si", 0.3333, 0.1667, 0.2253], ["Si", 0.5, 0.5, 0.2253], ["Si", 0.6667, 0.8333, 0.2253], ["Si", 0.5, 1.0, 0.2253], ["Si", 0.6667, 0.3333, 0.2253], ["Si", 0.8333, 0.6667, 0.2253], ["Si", 0.8333, 0.1667, 0.2253], ["C", 0.1667, 0.6667, 0.2394], ["C", 0.3333, 0.0, 0.2394], ["C", 0.1667, 0.1667, 0.2394], ["C", 0.3333, 0.5, 0.2394], ["C", 0.5, 0.8333, 0.2394], ["C", 0.5, 0.3333, 0.2394], ["C", 0.6667, 0.6667, 0.2394], ["C", 0.8333, 0.0, 0.2394], ["C", 0.6667, 0.1667, 0.2394], ["C", 0.8333, 0.5, 0.2394], ["C", 0.0, 0.8333, 0.2394], ["C", 0.0, 0.3333, 0.2394], ["H", 0.1667, 0.6667, 0.2633], ["H", 0.3333, 0.0, 0.2633], ["H", 0.1667, 0.1667, 0.2633], ["H", 0.3333, 0.5, 0.2633], ["H", 0.5, 0.8333, 0.2633], ["H", 0.5, 0.3333, 0.2633], ["H", 0.6667, 0.6667, 0.2633], ["H", 0.8333, 0.0, 0.2633], ["H", 0.6667, 0.1667, 0.2633], ["H", 0.8333, 0.5, 0.2633], ["H", 0.0, 0.8333, 0.2633], ["H", 0.0, 0.3333, 0.2633], ["O", 0.822, 0.0949, 0.7538], ["Al", 0.4796, 0.3435, 0.94], ["O", 0.4996, 0.6649, 0.6941], ["Al", 0.3941, 0.2244, 0.7089], ["Ga", 0.8529, 0.4934, 0.9386], ["Al", 0.6642, 0.6873, 0.9402], ["Al", 0.9087, 0.2241, 0.838], ["O", 0.4949, 0.6674, 0.92], ["O", 0.8282, 0.8249, 0.6945], ["O", 0.3111, 0.6452, 0.6508], ["Ga", 0.2916, 0.8506, 0.8376], ["O", 0.4406, 0.7434, 0.8014], ["O", 0.8174, 0.0977, 0.8671], ["O", 0.3604, 0.3812, 0.8115], ["O", 0.3482, 0.8382, 0.9161], ["Al", 0.7288, 0.0614, 0.7859], ["Al", 0.9932, 0.3218, 0.6701], ["Ga", 0.5184, 0.5865, 0.8842], ["N", 0.5899, 0.3226, 0.8503], ["O", 0.3386, 0.1954, 0.9631], ["Ga", 0.8512, 0.3706, 0.7784], ["N", 0.9917, 0.0061, 0.9609], ["O", 0.6583, 0.0032, 0.9207], ["Al", 0.4235, 0.2758, 0.8313], ["O", 0.5054, 0.0244, 0.6494], ["O", 0.2341, 0.056, 0.6984], ["O", 0.3212, 0.344, 0.9209], ["O", 0.808, 0.1532, 0.9633], ["O", 0.4645, 0.3081, 0.746], ["O", 0.332, 0.3395, 0.6959], ["Al", 0.903, 0.7306, 0.7153], ["O", 0.9979, 0.0216, 0.6514], ["O", 0.0483, 0.8317, 0.7432], ["Al", 0.1406, 0.027, 0.8728], ["Al", 0.198, 0.8201, 0.7257], ["O", 0.5058, 0.1692, 0.9121], ["O", 0.1685, 0.8265, 0.9628], ["O", 0.3398, 0.8421, 0.697], ["O", 0.3213, 0.4899, 0.7581], ["O", 0.7464, 0.6611, 0.7435], ["Ga", 0.909, 0.2566, 0.8965], ["Al", 0.3789, 0.8441, 0.7737], ["Al", 0.6529, 0.1655, 0.9389], ["O", 0.6245, 0.6643, 0.7942], ["Al", 0.8293, 0.0129, 0.9393], ["N", 0.6587, 0.3406, 0.9588], ["O", 0.4985, 0.7985, 0.746], ["O", 0.6517, 0.829, 0.9641], ["Al", 0.9501, 0.9967, 0.8177], ["Ga", 0.5008, 0.1478, 0.7641], ["Al", 0.4806, 0.6578, 0.7699], ["O", 0.2222, 0.6966, 0.7517], ["O", 0.6911, 0.2829, 0.751], ["O", 0.6998, 0.8457, 0.6487], ["O", 0.3181, 0.1416, 0.6483], ["Ga", 0.5971, 0.1711, 0.8291], ["N", 0.1659, 0.3358, 0.6526], ["N", 0.0007, 0.4993, 0.6533], ["O", 0.9626, 0.9551, 0.8565], ["Ga", 0.2122, 0.3304, 0.8409], ["Ga", 0.1742, 0.1739, 0.6728], ["O", 0.547, 0.0139, 0.7838], ["O", 0.7693, 0.5272, 0.7034], ["Al", 0.8355, 0.989, 0.677], ["O", 0.7608, 0.9485, 0.8116], ["O", 0.1787, 0.1287, 0.7755], ["O", 0.8084, 0.6705, 0.9621], ["Ga", 0.6462, 0.3422, 0.8886], ["O", 0.1892, 0.5174, 0.6999], ["Al", 0.798, 0.9168, 0.8778], ["Ga", 0.8118, 0.6976, 0.782], ["Ga", 0.6929, 0.4592, 0.7416], ["Al", 0.1699, 0.6654, 0.6735], ["O", 0.2365, 0.9375, 0.8671], ["O", 0.259, 0.1934, 0.8543], ["O", 0.9939, 0.6814, 0.9202], ["O", 0.5144, 0.5125, 0.9631], ["O", 0.3372, 0.9772, 0.7494], ["O", 0.4888, 0.9908, 0.8514], ["Al", 0.1796, 0.5223, 0.7398], ["Ga", 0.6626, 0.6793, 0.6726], ["O", 0.0485, 0.3647, 0.862], ["Ga", 0.9807, 0.8523, 0.9312], ["O", 0.0557, 0.7022, 0.6993], ["O", 0.1803, 0.5498, 0.9139], ["O", 0.6878, 0.3234, 0.6504], ["O", 0.5113, 0.0023, 0.9635], ["Al", 0.3455, 0.0045, 0.6725], ["O", 0.6028, 0.4879, 0.9076], ["O", 0.0118, 0.5242, 0.9629], ["O", 0.4993, 0.5217, 0.6502], ["O", 0.6362, 0.7569, 0.8593], ["O", 0.2098, 0.6705, 0.8505], ["O", 0.8011, 0.625, 0.6504], ["O", 0.0362, 0.191, 0.8201], ["O", 0.3396, 0.68, 0.9626], ["Al", 0.4981, 0.8495, 0.9384], ["O", 0.9746, 0.1667, 0.697], ["O", 0.3348, 0.4979, 0.8658], ["O", 0.9647, 0.8631, 0.798], ["N", 0.7881, 0.2321, 0.8104], ["O", 0.832, 0.1628, 0.649], ["O", 0.9792, 0.1631, 0.9176], ["O", 0.1734, 0.3497, 0.9639], ["Al", 0.6007, 0.7769, 0.8209], ["O", 0.5077, 0.1586, 0.6954], ["Ga", 0.1539, 0.9462, 0.7755], ["Al", 0.3352, 0.499, 0.6764], ["Al", 0.1667, 0.7013, 0.9347], ["Ga", 0.3023, 0.5011, 0.9368], ["O", 0.2501, 0.868, 0.7992], ["Al", 0.1961, 0.5449, 0.8745], ["Ga", 0.3152, 0.3155, 0.7712], ["O", 0.6685, 0.9944, 0.6936], ["O", 0.4567, 0.1828, 0.8026], ["Ga", 0.1513, 0.1735, 0.9378], ["O", 0.1359, 0.0219, 0.9115], ["O", 0.8331, 0.2991, 0.6953], ["O", 0.9977, 0.3859, 0.7505], ["Al", 0.8293, 0.4796, 0.6706], ["Al", 0.659, 0.1542, 0.6759], ["N", 0.803, 0.8426, 0.9151], ["Al", 0.8886, 0.221, 0.726], ["Al", 0.5075, 0.8303, 0.7065], ["O", 0.2034, 0.8378, 0.65], ["N", 0.7981, 0.334, 0.9101], ["Ga", 0.4047, 0.9954, 0.8906], ["O", 0.8184, 0.5247, 0.7798]]}, "structure_after_r2scan": {"lattice_angstrom": [[9.228, 5.328, 0.0], [-9.228, 5.328, 0.0], [0.0, 0.0, 44.707]], "sites_fractional": [["Si", 0.0013, 0.4982, 0.614], ["Si", 0.1726, 0.8322, 0.6135], ["Si", 0.0003, 0.0009, 0.6141], ["Si", 0.1675, 0.3316, 0.6139], ["Si", 0.3305, 0.661, 0.6138], ["Si", 0.3322, 0.1617, 0.612], ["Si", 0.4995, 0.5003, 0.6131], ["Si", 0.6717, 0.834, 0.6122], ["Si", 0.5013, 0.0007, 0.6125], ["Si", 0.6693, 0.3289, 0.6133], ["Si", 0.8294, 0.6585, 0.6136], ["Si", 0.8334, 0.1638, 0.6116], ["C", 0.1668, 0.6644, 0.599], ["C", 0.3347, 0.9979, 0.5979], ["C", 0.1668, 0.1649, 0.599], ["C", 0.3333, 0.4977, 0.5988], ["C", 0.5003, 0.8309, 0.6006], ["C", 0.5018, 0.3322, 0.6004], ["C", 0.6674, 0.6651, 0.5988], ["C", 0.8354, 0.9994, 0.5982], ["C", 0.6675, 0.1642, 0.5982], ["C", 0.8341, 0.4967, 0.599], ["C", 0.0003, 0.8308, 0.6018], ["C", 0.0007, 0.3319, 0.5991], ["Si", 0.1664, 0.666, 0.5569], ["Si", 0.3334, 0.9993, 0.5563], ["Si", 0.1662, 0.1664, 0.5569], ["Si", 0.333, 0.4995, 0.5568], ["Si", 0.4996, 0.8326, 0.5572], ["Si", 0.5005, 0.3334, 0.5572], ["Si", 0.6667, 0.6662, 0.5567], ["Si", 0.8341, 0.0001, 0.5564], ["Si", 0.6668, 0.1664, 0.5564], ["Si", 0.8336, 0.4993, 0.5569], ["Si", 1.0, 0.8329, 0.5577], ["Si", 0.0003, 0.3334, 0.5569], ["C", 0.1667, 0.5, 0.5427], ["C", 0.3333, 0.8333, 0.5427], ["C", 0.1667, 1.0, 0.5427], ["C", 0.3333, 0.3333, 0.5427], ["C", 0.5, 0.6667, 0.5427], ["C", 0.5, 0.1667, 0.5427], ["C", 0.6667, 0.5, 0.5427], ["C", 0.8333, 0.8333, 0.5427], ["C", 0.6667, 1.0, 0.5427], ["C", 0.8333, 0.3333, 0.5427], ["C", 0.0, 0.6667, 0.5427], ["C", 0.0, 0.1667, 0.5427], ["Si", 0.1667, 0.5, 0.5003], ["Si", 0.3333, 0.8333, 0.5003], ["Si", 0.1667, 1.0, 0.5003], ["Si", 0.3333, 0.3333, 0.5003], ["Si", 0.5, 0.6667, 0.5003], ["Si", 0.5, 0.1667, 0.5003], ["Si", 0.6667, 0.5, 0.5003], ["Si", 0.8333, 0.8333, 0.5003], ["Si", 0.6667, 1.0, 0.5003], ["Si", 0.8333, 0.3333, 0.5003], ["Si", 0.0, 0.6667, 0.5003], ["Si", 0.0, 0.1667, 0.5003], ["C", 0.1667, 0.6667, 0.4862], ["C", 0.3333, 0.0, 0.4862], ["C", 0.1667, 0.1667, 0.4862], ["C", 0.3333, 0.5, 0.4862], ["C", 0.5, 0.8333, 0.4862], ["C", 0.5, 0.3333, 0.4862], ["C", 0.6667, 0.6667, 0.4862], ["C", 0.8333, 0.0, 0.4862], ["C", 0.6667, 0.1667, 0.4862], ["C", 0.8333, 0.5, 0.4862], ["C", 0.0, 0.8333, 0.4862], ["C", 0.0, 0.3333, 0.4862], ["Si", 0.1667, 0.6667, 0.444], ["Si", 0.3333, 0.0, 0.444], ["Si", 0.1667, 0.1667, 0.444], ["Si", 0.3333, 0.5, 0.444], ["Si", 0.5, 0.8333, 0.444], ["Si", 0.5, 0.3333, 0.444], ["Si", 0.6667, 0.6667, 0.444], ["Si", 0.8333, 0.0, 0.444], ["Si", 0.6667, 0.1667, 0.444], ["Si", 0.8333, 0.5, 0.444], ["Si", 0.0, 0.8333, 0.444], ["Si", 0.0, 0.3333, 0.444], ["C", 1.0, 0.5, 0.4301], ["C", 0.1667, 0.8333, 0.4301], ["C", 0.0, 0.0, 0.4301], ["C", 0.1667, 0.3333, 0.4301], ["C", 0.3333, 0.6667, 0.4301], ["C", 0.3333, 0.1667, 0.4301], ["C", 0.5, 0.5, 0.4301], ["C", 0.6667, 0.8333, 0.4301], ["C", 0.5, 1.0, 0.4301], ["C", 0.6667, 0.3333, 0.4301], ["C", 0.8333, 0.6667, 0.4301], ["C", 0.8333, 0.1667, 0.4301], ["Si", 1.0, 0.5, 0.3877], ["Si", 0.1667, 0.8333, 0.3877], ["Si", 0.0, 0.0, 0.3877], ["Si", 0.1667, 0.3333, 0.3877], ["Si", 0.3333, 0.6667, 0.3877], ["Si", 0.3333, 0.1667, 0.3877], ["Si", 0.5, 0.5, 0.3877], ["Si", 0.6667, 0.8333, 0.3877], ["Si", 0.5, 1.0, 0.3877], ["Si", 0.6667, 0.3333, 0.3877], ["Si", 0.8333, 0.6667, 0.3877], ["Si", 0.8333, 0.1667, 0.3877], ["C", 0.1667, 0.6667, 0.3736], ["C", 0.3333, 0.0, 0.3736], ["C", 0.1667, 0.1667, 0.3736], ["C", 0.3333, 0.5, 0.3736], ["C", 0.5, 0.8333, 0.3736], ["C", 0.5, 0.3333, 0.3736], ["C", 0.6667, 0.6667, 0.3736], ["C", 0.8333, 0.0, 0.3736], ["C", 0.6667, 0.1667, 0.3736], ["C", 0.8333, 0.5, 0.3736], ["C", 0.0, 0.8333, 0.3736], ["C", 0.0, 0.3333, 0.3736], ["H", 0.1667, 0.6667, 0.3497], ["H", 0.3333, 0.0, 0.3497], ["H", 0.1667, 0.1667, 0.3497], ["H", 0.3333, 0.5, 0.3497], ["H", 0.5, 0.8333, 0.3497], ["H", 0.5, 0.3333, 0.3497], ["H", 0.6667, 0.6667, 0.3497], ["H", 0.8333, 0.0, 0.3497], ["H", 0.6667, 0.1667, 0.3497], ["H", 0.8333, 0.5, 0.3497], ["H", 0.0, 0.8333, 0.3497], ["H", 0.0, 0.3333, 0.3497], ["Si", 0.0016, 0.5047, 0.9997], ["Si", 0.1663, 0.8338, 0.9988], ["Si", 0.9986, 0.0013, 0.9991], ["Si", 0.1657, 0.3362, 0.0004], ["Si", 0.333, 0.6701, 0.0005], ["Si", 0.3327, 0.1714, 0.9996], ["Si", 0.5014, 0.5029, 0.0008], ["Si", 0.6634, 0.8354, 0.0018], ["Si", 0.4995, 0.0032, 0.0002], ["Si", 0.6648, 0.337, 0.998], ["Si", 0.8301, 0.6699, 0.9995], ["Si", 0.8289, 0.1669, 0.9998], ["C", 0.1673, 0.6686, 0.0142], ["C", 0.332, 0.0028, 0.013], ["C", 0.1652, 0.1686, 0.0139], ["C", 0.334, 0.5033, 0.0137], ["C", 0.4979, 0.8359, 0.0146], ["C", 0.5001, 0.3362, 0.014], ["C", 0.6655, 0.6695, 0.0146], ["C", 0.8316, 0.0015, 0.0141], ["C", 0.6651, 0.1708, 0.0138], ["C", 0.8326, 0.503, 0.0128], ["C", 0.9992, 0.8341, 0.0132], ["C", 0.9976, 0.3349, 0.0133], ["Si", 0.1667, 0.667, 0.0563], ["Si", 0.3329, 0.0005, 0.0558], ["Si", 0.1663, 0.1667, 0.056], ["Si", 0.3335, 0.5005, 0.0563], ["Si", 0.4994, 0.8338, 0.0567], ["Si", 0.5002, 0.3336, 0.0562], ["Si", 0.6667, 0.667, 0.0567], ["Si", 0.8332, 0.0004, 0.0563], ["Si", 0.6663, 0.1678, 0.056], ["Si", 0.833, 0.5003, 0.0557], ["Si", 0.9999, 0.8332, 0.0557], ["Si", 0.9992, 0.3333, 0.056], ["C", 0.1667, 0.5, 0.0703], ["C", 0.3333, 0.8333, 0.0703], ["C", 0.1667, 1.0, 0.0703], ["C", 0.3333, 0.3333, 0.0703], ["C", 0.5, 0.6667, 0.0703], ["C", 0.5, 0.1667, 0.0703], ["C", 0.6667, 0.5, 0.0703], ["C", 0.8333, 0.8333, 0.0703], ["C", 0.6667, 1.0, 0.0703], ["C", 0.8333, 0.3333, 0.0703], ["C", 0.0, 0.6667, 0.0703], ["C", 0.0, 0.1667, 0.0703], ["Si", 0.1667, 0.5, 0.1126], ["Si", 0.3333, 0.8333, 0.1126], ["Si", 0.1667, 1.0, 0.1126], ["Si", 0.3333, 0.3333, 0.1126], ["Si", 0.5, 0.6667, 0.1126], ["Si", 0.5, 0.1667, 0.1126], ["Si", 0.6667, 0.5, 0.1126], ["Si", 0.8333, 0.8333, 0.1126], ["Si", 0.6667, 1.0, 0.1126], ["Si", 0.8333, 0.3333, 0.1126], ["Si", 0.0, 0.6667, 0.1126], ["Si", 0.0, 0.1667, 0.1126], ["C", 0.1667, 0.6667, 0.1267], ["C", 0.3333, 0.0, 0.1267], ["C", 0.1667, 0.1667, 0.1267], ["C", 0.3333, 0.5, 0.1267], ["C", 0.5, 0.8333, 0.1267], ["C", 0.5, 0.3333, 0.1267], ["C", 0.6667, 0.6667, 0.1267], ["C", 0.8333, 0.0, 0.1267], ["C", 0.6667, 0.1667, 0.1267], ["C", 0.8333, 0.5, 0.1267], ["C", 0.0, 0.8333, 0.1267], ["C", 0.0, 0.3333, 0.1267], ["Si", 0.1667, 0.6667, 0.169], ["Si", 0.3333, 0.0, 0.169], ["Si", 0.1667, 0.1667, 0.169], ["Si", 0.3333, 0.5, 0.169], ["Si", 0.5, 0.8333, 0.169], ["Si", 0.5, 0.3333, 0.169], ["Si", 0.6667, 0.6667, 0.169], ["Si", 0.8333, 0.0, 0.169], ["Si", 0.6667, 0.1667, 0.169], ["Si", 0.8333, 0.5, 0.169], ["Si", 0.0, 0.8333, 0.169], ["Si", 0.0, 0.3333, 0.169], ["C", 1.0, 0.5, 0.1829], ["C", 0.1667, 0.8333, 0.1829], ["C", 0.0, 0.0, 0.1829], ["C", 0.1667, 0.3333, 0.1829], ["C", 0.3333, 0.6667, 0.1829], ["C", 0.3333, 0.1667, 0.1829], ["C", 0.5, 0.5, 0.1829], ["C", 0.6667, 0.8333, 0.1829], ["C", 0.5, 1.0, 0.1829], ["C", 0.6667, 0.3333, 0.1829], ["C", 0.8333, 0.6667, 0.1829], ["C", 0.8333, 0.1667, 0.1829], ["Si", 1.0, 0.5, 0.2253], ["Si", 0.1667, 0.8333, 0.2253], ["Si", 0.0, 0.0, 0.2253], ["Si", 0.1667, 0.3333, 0.2253], ["Si", 0.3333, 0.6667, 0.2253], ["Si", 0.3333, 0.1667, 0.2253], ["Si", 0.5, 0.5, 0.2253], ["Si", 0.6667, 0.8333, 0.2253], ["Si", 0.5, 1.0, 0.2253], ["Si", 0.6667, 0.3333, 0.2253], ["Si", 0.8333, 0.6667, 0.2253], ["Si", 0.8333, 0.1667, 0.2253], ["C", 0.1667, 0.6667, 0.2394], ["C", 0.3333, 0.0, 0.2394], ["C", 0.1667, 0.1667, 0.2394], ["C", 0.3333, 0.5, 0.2394], ["C", 0.5, 0.8333, 0.2394], ["C", 0.5, 0.3333, 0.2394], ["C", 0.6667, 0.6667, 0.2394], ["C", 0.8333, 0.0, 0.2394], ["C", 0.6667, 0.1667, 0.2394], ["C", 0.8333, 0.5, 0.2394], ["C", 0.0, 0.8333, 0.2394], ["C", 0.0, 0.3333, 0.2394], ["H", 0.1667, 0.6667, 0.2633], ["H", 0.3333, 0.0, 0.2633], ["H", 0.1667, 0.1667, 0.2633], ["H", 0.3333, 0.5, 0.2633], ["H", 0.5, 0.8333, 0.2633], ["H", 0.5, 0.3333, 0.2633], ["H", 0.6667, 0.6667, 0.2633], ["H", 0.8333, 0.0, 0.2633], ["H", 0.6667, 0.1667, 0.2633], ["H", 0.8333, 0.5, 0.2633], ["H", 0.0, 0.8333, 0.2633], ["H", 0.0, 0.3333, 0.2633], ["O", 0.8229, 0.0884, 0.7534], ["Al", 0.4807, 0.3408, 0.9404], ["O", 0.4989, 0.6607, 0.6937], ["Al", 0.3944, 0.2199, 0.7086], ["Ga", 0.8534, 0.4861, 0.9385], ["Al", 0.6651, 0.6857, 0.9409], ["Al", 0.91, 0.2153, 0.838], ["O", 0.4962, 0.6621, 0.92], ["O", 0.8275, 0.8196, 0.6945], ["O", 0.3101, 0.6407, 0.6505], ["Ga", 0.2904, 0.8403, 0.8378], ["O", 0.4413, 0.7344, 0.8011], ["O", 0.8177, 0.0896, 0.8672], ["O", 0.3596, 0.3702, 0.8115], ["O", 0.3483, 0.8319, 0.9163], ["Al", 0.73, 0.0523, 0.7855], ["Al", 0.9932, 0.3187, 0.6699], ["Ga", 0.5192, 0.5791, 0.8846], ["N", 0.5886, 0.3089, 0.8504], ["O", 0.3388, 0.1926, 0.9631], ["Ga", 0.8521, 0.3617, 0.7783], ["N", 0.9922, 0.0029, 0.961], ["O", 0.6592, 0.9985, 0.9209], ["Al", 0.4234, 0.2649, 0.831], ["O", 0.5055, 0.0228, 0.6492], ["O", 0.2346, 0.0512, 0.6984], ["O", 0.3224, 0.3399, 0.9209], ["O", 0.8088, 0.1504, 0.9632], ["O", 0.4651, 0.3013, 0.7458], ["O", 0.3324, 0.3349, 0.6957], ["Al", 0.9035, 0.7256, 0.7151], ["O", 0.9966, 0.0184, 0.6512], ["O", 0.049, 0.8236, 0.7432], ["Al", 0.1405, 0.0175, 0.8732], ["Al", 0.1987, 0.8125, 0.7255], ["O", 0.5066, 0.1606, 0.9121], ["O", 0.1659, 0.8224, 0.9626], ["O", 0.3402, 0.8366, 0.6968], ["O", 0.3211, 0.4821, 0.758], ["O", 0.7485, 0.6544, 0.7437], ["Ga", 0.9076, 0.2483, 0.8966], ["Al", 0.3792, 0.8354, 0.7735], ["Al", 0.6534, 0.1603, 0.9392], ["O", 0.6252, 0.6556, 0.7941], ["Al", 0.8299, 0.0089, 0.9396], ["N", 0.6593, 0.3372, 0.9586], ["O", 0.4983, 0.7904, 0.7459], ["O", 0.6513, 0.8272, 0.9641], ["Al", 0.9497, 0.9868, 0.8179], ["Ga", 0.5017, 0.1393, 0.7637], ["Al", 0.482, 0.65, 0.7696], ["O", 0.2224, 0.6888, 0.7513], ["O", 0.6919, 0.2754, 0.7509], ["O", 0.7004, 0.8427, 0.6486], ["O", 0.3162, 0.1375, 0.6482], ["Ga", 0.5976, 0.1594, 0.8288], ["N", 0.1655, 0.332, 0.6525], ["N", 0.0008, 0.4963, 0.6531], ["O", 0.9626, 0.9465, 0.8567], ["Ga", 0.2127, 0.3207, 0.8412], ["Ga", 0.1737, 0.1701, 0.6725], ["O", 0.5485, 0.0053, 0.7834], ["O", 0.7724, 0.5219, 0.7034], ["Al", 0.8352, 0.9841, 0.6767], ["O", 0.761, 0.9393, 0.8114], ["O", 0.1803, 0.1201, 0.7752], ["O", 0.8087, 0.6695, 0.9623], ["Ga", 0.6447, 0.3323, 0.8887], ["O", 0.1892, 0.5116, 0.6995], ["Al", 0.7987, 0.9087, 0.8781], ["Ga", 0.8131, 0.6878, 0.7822], ["Ga", 0.6951, 0.4521, 0.7413], ["Al", 0.1705, 0.6614, 0.6729], ["O", 0.2354, 0.9271, 0.8674], ["O", 0.2591, 0.1833, 0.8544], ["O", 0.9936, 0.6744, 0.9202], ["O", 0.5146, 0.5104, 0.9631], ["O", 0.3376, 0.9682, 0.7494], ["O", 0.4873, 0.9803, 0.8513], ["Al", 0.1803, 0.5149, 0.7394], ["Ga", 0.6618, 0.6757, 0.672], ["O", 0.0502, 0.3563, 0.862], ["Ga", 0.9817, 0.8466, 0.9322], ["O", 0.0568, 0.6984, 0.6989], ["O", 0.1815, 0.5435, 0.914], ["O", 0.6887, 0.3211, 0.6503], ["O", 0.5119, 0.9993, 0.9636], ["Al", 0.3454, 0.0006, 0.6722], ["O", 0.6017, 0.479, 0.9071], ["O", 0.0129, 0.5208, 0.9628], ["O", 0.4977, 0.5186, 0.6499], ["O", 0.6366, 0.748, 0.8594], ["O", 0.2094, 0.6598, 0.8504], ["O", 0.8002, 0.6222, 0.6502], ["O", 0.0373, 0.1812, 0.8203], ["O", 0.3392, 0.6771, 0.9625], ["Al", 0.4984, 0.8458, 0.9389], ["O", 0.9748, 0.1617, 0.6967], ["O", 0.3363, 0.4896, 0.8658], ["O", 0.9655, 0.8544, 0.7981], ["N", 0.7894, 0.2228, 0.8102], ["O", 0.8305, 0.1599, 0.6489], ["O", 0.9802, 0.1575, 0.9175], ["O", 0.1738, 0.3457, 0.9638], ["Al", 0.6007, 0.7674, 0.8209], ["O", 0.5081, 0.154, 0.6953], ["Ga", 0.1548, 0.9375, 0.7754], ["Al", 0.3348, 0.4946, 0.6758], ["Al", 0.1663, 0.6945, 0.9353], ["Ga", 0.304, 0.4967, 0.9373], ["O", 0.2505, 0.8589, 0.7993], ["Al", 0.1975, 0.5361, 0.8749], ["Ga", 0.3155, 0.3076, 0.7711], ["O", 0.6677, 0.9896, 0.6934], ["O", 0.4601, 0.1755, 0.8022], ["Ga", 0.1523, 0.1684, 0.9382], ["O", 0.1371, 0.0161, 0.9119], ["O", 0.8335, 0.2938, 0.6953], ["O", 0.9984, 0.3791, 0.7501], ["Al", 0.8299, 0.4773, 0.6701], ["Al", 0.66, 0.1508, 0.6754], ["N", 0.8042, 0.837, 0.9154], ["Al", 0.8881, 0.2145, 0.7256], ["Al", 0.5076, 0.8254, 0.7063], ["O", 0.2046, 0.8346, 0.6498], ["N", 0.7985, 0.3271, 0.9099], ["Ga", 0.4048, 0.9874, 0.8906], ["O", 0.8206, 0.5165, 0.7797]]}, "definitions": "The barrier for holes is the channel's valence edge less the insulator's, and that for electrons is the insulator's conduction edge less the channel's. By our own rule, the glass's valence edge passes over one filled level for every 20 anions, which in oxides usually puts it 0.2 to 0.7 eV under the highest, and with nitrogen can put it further. Its conduction edge passes over up to as many empty levels that are spread over fewer than ten atoms.", "run_times": ["r²SCAN and HSE06 on the channel's crystal (8 atoms): 8 s on 16 vCPUs (Intel Xeon).", "melt, quench and vibrations of the glass with PET-MAD, 6 runs (126 atoms): 2,597 to 2,928 s each on 4 vCPUs (AMD EPYC).", "r²SCAN relaxation of the glass in the DFT code, 6 runs (126 atoms): 178 to 878 s each on 16 vCPUs (AMD EPYC, Intel Xeon).", "levels of the glass in the DFT code, once with HSE06 and twice with dielectric-dependent PBE0, 6 runs (126 atoms): 267 to 640 s each on 16 vCPUs (AMD EPYC, Intel Xeon).", "melt and quench of the insulator on the channel with PET-MAD, 10 runs (296 atoms): 1,294 to 2,196 s each on 16 vCPUs (AMD EPYC).", "r²SCAN relaxation of the stack in the DFT code, 10 runs (392 atoms): 162 to 432 s each on 16 vCPUs (AMD EPYC, Intel Xeon)."]}